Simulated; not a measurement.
{"formula": "Hf2O(PO4)2", "space_group": "Cmce", "property": "infrared spectrum", "method": {"name": "r²SCAN, from the harmonic vibrations at Γ and the Born charges", "program": "dft", "known_error": "In our tests of r²SCAN on 200 measured infrared and Raman lines of 41 crystals, half of the frequencies were within 1.6% and nine in ten within 7%, soft ones worst, but no intensity was compared with a measurement."}, "notes": ["By symmetry, the optical modes are 11Ag + 7B1g + 7B2g + 11B3g, seen in Raman spectra alone; 12B1u + 12B2u + 7B3u, seen in infrared spectra alone; and 8Au, seen in neither.", "Only a few kinds of bond are examined in naming a mode's motion, so it may also stretch others.", "The lines are at their harmonic, transverse frequencies. Stability away from Γ wasn't calculated. Intensities are areas, averaged over directions and for a mole of the formula as it's written. A relative one has the largest as 100, and is null where symmetry forbids the line. Brackets give the direction of the field that is absorbed. Only the main shares of the kinetic energy are given.", "The values leave out spin–orbit coupling.", "The remaining notes are on the crystal's structure and ground state.", "The gap in r²SCAN is typically 20 to 30% too narrow, by our tests."], "caution": "Some of these results are doubtful; see the notes after them.", "structure": {"cell": {"a": 6.61, "b": 8.661, "c": 11.864}, "sites": [["Hf", "8f", 0, 0.2059, 0.0621], ["P", "8f", 0, 0.1066, 0.3527], ["O", "4a", 0, 0, 0], ["O", "8f", 0, 0.0639, 0.6229], ["O", "8f", 0, 0.1383, 0.228], ["O", "16g", 0.1761, 0.1913, 0.415]], "relaxed_in": "r²SCAN", "starting_structure": "a calculated one from the Materials Cloud three-dimensional crystals database, as copied in the data set Massive Atomic Diversity"}, "values": {"infrared_active_lines": 31, "strongest_line_cm-1": 906, "its_intensity_km_per_mol": 2404, "total_intensity_km_per_mol": 14484, "highest_polar_longitudinal_frequency_cm-1": 1302, "lines": [{"frequency_cm-1": 53, "symmetry": "Au", "relative_intensity": null, "raman_active": false, "kinetic_energy": "O 59%, Hf 33%"}, {"frequency_cm-1": 66, "symmetry": "B1u (∥ c)", "relative_intensity": 0, "raman_active": false, "kinetic_energy": "Hf 70%, O 22%"}, {"frequency_cm-1": 71, "symmetry": "B3u (∥ a)", "relative_intensity": 0, "raman_active": false, "kinetic_energy": "O 95%", "motion": "turns PO₄ groups"}, {"frequency_cm-1": 87, "symmetry": "Au", "relative_intensity": null, "raman_active": false, "kinetic_energy": "O 54%, Hf 46%"}, {"frequency_cm-1": 125, "symmetry": "Ag", "relative_intensity": null, "raman_active": true, "kinetic_energy": "Hf 91%"}, {"frequency_cm-1": 125, "symmetry": "B1g", "relative_intensity": null, "raman_active": true, "kinetic_energy": "Hf 53%, O 32%, P 15%"}, {"frequency_cm-1": 132, "symmetry": "B2g", "relative_intensity": null, "raman_active": true, "kinetic_energy": "Hf 46%, O 44%"}, {"frequency_cm-1": 140, "symmetry": "B3g", "relative_intensity": null, "raman_active": true, "kinetic_energy": "O 72%, Hf 27%", "motion": "turns PO₄ groups"}, {"frequency_cm-1": 155, "symmetry": "Au", "relative_intensity": null, "raman_active": false, "kinetic_energy": "O 85%"}, {"frequency_cm-1": 160, "symmetry": "B3g", "relative_intensity": null, "raman_active": true, "kinetic_energy": "Hf 61%, O 33%"}, {"frequency_cm-1": 163, "symmetry": "B2u (∥ b)", "relative_intensity": 0, "raman_active": false, "kinetic_energy": "Hf 61%, O 38%"}, {"frequency_cm-1": 164, "symmetry": "B1g", "relative_intensity": null, "raman_active": true, "kinetic_energy": "O 83%, Hf 17%", "motion": "turns PO₄ groups"}, {"frequency_cm-1": 173, "symmetry": "B1u (∥ c)", "relative_intensity": 0, "raman_active": false, "kinetic_energy": "O 97%", "motion": "turns PO₄ groups"}, {"frequency_cm-1": 179, "symmetry": "B2g", "relative_intensity": null, "raman_active": true, "kinetic_energy": "O 54%, Hf 46%"}, {"frequency_cm-1": 180, "symmetry": "B2u (∥ b)", "relative_intensity": 2, "raman_active": false, "kinetic_energy": "O 76%, Hf 20%"}, {"frequency_cm-1": 182, "symmetry": "Ag", "relative_intensity": null, "raman_active": true, "kinetic_energy": "O 96%", "motion": "turns PO₄ groups"}, {"frequency_cm-1": 185, "symmetry": "B2g", "relative_intensity": null, "raman_active": true, "kinetic_energy": "O 93%", "motion": "turns PO₄ groups"}, {"frequency_cm-1": 198, "symmetry": "Ag", "relative_intensity": null, "raman_active": true, "kinetic_energy": "O 44%, Hf 39%, P 17%", "motion": "shifts PO₄ groups"}, {"frequency_cm-1": 201, "symmetry": "B3u (∥ a)", "relative_intensity": 31, "raman_active": false, "kinetic_energy": "O 64%, Hf 29%"}, {"frequency_cm-1": 213, "symmetry": "B1u (∥ c)", "relative_intensity": 7, "raman_active": false, "kinetic_energy": "O 75%, Hf 23%"}, {"frequency_cm-1": 217, "symmetry": "Au", "relative_intensity": null, "raman_active": false, "kinetic_energy": "O 86%"}, {"frequency_cm-1": 225, "symmetry": "B1g", "relative_intensity": null, "raman_active": true, "kinetic_energy": "O 63%, Hf 27%", "motion": "shifts PO₄ groups"}, {"frequency_cm-1": 226, "symmetry": "B3g", "relative_intensity": null, "raman_active": true, "kinetic_energy": "Hf 68%, O 23%"}, {"frequency_cm-1": 235, "symmetry": "B2u (∥ b)", "relative_intensity": 29, "raman_active": false, "kinetic_energy": "O 55%, Hf 35%"}, {"frequency_cm-1": 243, "symmetry": "B3u (∥ a)", "relative_intensity": 0, "raman_active": false, "kinetic_energy": "O 96%"}, {"frequency_cm-1": 245, "symmetry": "B3g", "relative_intensity": null, "raman_active": true, "kinetic_energy": "O 55%, Hf 32%", "motion": "shifts PO₄ groups"}, {"frequency_cm-1": 253, "symmetry": "B2u (∥ b)", "relative_intensity": 5, "raman_active": false, "kinetic_energy": "O 91%"}, {"frequency_cm-1": 255, "symmetry": "Ag", "relative_intensity": null, "raman_active": true, "kinetic_energy": "Hf 59%, O 36%"}, {"frequency_cm-1": 258, "symmetry": "B1u (∥ c)", "relative_intensity": 0, "raman_active": false, "kinetic_energy": "O 79%"}, {"frequency_cm-1": 260, "symmetry": "B1u (∥ c)", "relative_intensity": 37, "raman_active": false, "kinetic_energy": "O 61%, Hf 30%", "motion": "shifts PO₄ groups"}, {"frequency_cm-1": 298, "symmetry": "B2u (∥ b)", "relative_intensity": 0, "raman_active": false, "kinetic_energy": "O 71%, P 18%"}, {"frequency_cm-1": 315, "symmetry": "Ag", "relative_intensity": null, "raman_active": true, "kinetic_energy": "O 72%, P 21%", "motion": "shifts PO₄ groups"}, {"frequency_cm-1": 315, "symmetry": "B2g", "relative_intensity": null, "raman_active": true, "kinetic_energy": "O 78%, P 17%", "motion": "stretches Hf–O"}, {"frequency_cm-1": 337, "symmetry": "B3g", "relative_intensity": null, "raman_active": true, "kinetic_energy": "O 64%, P 27%", "motion": "shifts PO₄ groups"}, {"frequency_cm-1": 344, "symmetry": "Au", "relative_intensity": null, "raman_active": false, "kinetic_energy": "O 79%, P 16%", "motion": "stretches Hf–O"}, {"frequency_cm-1": 351, "symmetry": "B1g", "relative_intensity": null, "raman_active": true, "kinetic_energy": "O 92%", "motion": "turns PO₄ groups"}, {"frequency_cm-1": 352, "symmetry": "B3u (∥ a)", "relative_intensity": 5, "raman_active": false, "kinetic_energy": "O 90%", "motion": "turns PO₄ groups"}, {"frequency_cm-1": 356, "symmetry": "B1g", "relative_intensity": null, "raman_active": true, "kinetic_energy": "O 100%", "motion": "bends PO₄ groups"}, {"frequency_cm-1": 384, "symmetry": "B2g", "relative_intensity": null, "raman_active": true, "kinetic_energy": "O 94%", "motion": "bends PO₄ groups"}, {"frequency_cm-1": 391, "symmetry": "B3u (∥ a)", "relative_intensity": 0, "raman_active": false, "kinetic_energy": "O 98%", "motion": "bends PO₄ groups"}, {"frequency_cm-1": 415, "symmetry": "Au", "relative_intensity": null, "raman_active": false, "kinetic_energy": "O 99%", "motion": "bends PO₄ groups"}, {"frequency_cm-1": 456, "symmetry": "B1u (∥ c)", "relative_intensity": 0, "raman_active": false, "kinetic_energy": "O 95%", "motion": "bends PO₄ groups"}, {"frequency_cm-1": 457, "symmetry": "B2u (∥ b)", "relative_intensity": 4, "raman_active": false, "kinetic_energy": "O 91%", "motion": "bends PO₄ groups"}, {"frequency_cm-1": 461, "symmetry": "Ag", "relative_intensity": null, "raman_active": true, "kinetic_energy": "O 91%", "motion": "bends PO₄ groups"}, {"frequency_cm-1": 467, "symmetry": "B3g", "relative_intensity": null, "raman_active": true, "kinetic_energy": "O 94%", "motion": "bends PO₄ groups"}, {"frequency_cm-1": 525, "symmetry": "B3u (∥ a)", "relative_intensity": 6, "raman_active": false, "kinetic_energy": "O 70%, P 30%", "motion": "bends PO₄ groups"}, {"frequency_cm-1": 549, "symmetry": "B1u (∥ c)", "relative_intensity": 1, "raman_active": false, "kinetic_energy": "O 61%, P 38%", "motion": "bends PO₄ groups"}, {"frequency_cm-1": 550, "symmetry": "B1g", "relative_intensity": null, "raman_active": true, "kinetic_energy": "O 63%, P 35%", "motion": "bends PO₄ groups"}, {"frequency_cm-1": 555, "symmetry": "Au", "relative_intensity": null, "raman_active": false, "kinetic_energy": "O 77%, P 23%", "motion": "bends PO₄ groups"}, {"frequency_cm-1": 563, "symmetry": "B2u (∥ b)", "relative_intensity": 1, "raman_active": false, "kinetic_energy": "O 64%, P 34%", "motion": "bends PO₄ groups"}, {"frequency_cm-1": 569, "symmetry": "B3g", "relative_intensity": null, "raman_active": true, "kinetic_energy": "O 65%, P 34%", "motion": "bends PO₄ groups"}, {"frequency_cm-1": 571, "symmetry": "Ag", "relative_intensity": null, "raman_active": true, "kinetic_energy": "O 66%, P 33%", "motion": "bends PO₄ groups"}, {"frequency_cm-1": 579, "symmetry": "B2g", "relative_intensity": null, "raman_active": true, "kinetic_energy": "O 71%, P 28%", "motion": "bends PO₄ groups"}, {"frequency_cm-1": 650, "symmetry": "B3g", "relative_intensity": null, "raman_active": true, "kinetic_energy": "O 69%, P 31%", "motion": "bends PO₄ groups"}, {"frequency_cm-1": 651, "symmetry": "B1u (∥ c)", "relative_intensity": 8, "raman_active": false, "kinetic_energy": "O 63%, P 36%", "motion": "bends PO₄ groups"}, {"frequency_cm-1": 656, "symmetry": "B2u (∥ b)", "relative_intensity": 31, "raman_active": false, "kinetic_energy": "O 71%, P 29%", "motion": "bends PO₄ groups"}, {"frequency_cm-1": 664, "symmetry": "Ag", "relative_intensity": null, "raman_active": true, "kinetic_energy": "O 65%, P 34%", "motion": "bends PO₄ groups"}, {"frequency_cm-1": 790, "symmetry": "B1u (∥ c)", "relative_intensity": 40, "raman_active": false, "kinetic_energy": "O 93%", "motion": "stretches Hf–O"}, {"frequency_cm-1": 829, "symmetry": "B2u (∥ b)", "relative_intensity": 59, "raman_active": false, "kinetic_energy": "O 97%", "motion": "stretches Hf–O"}, {"frequency_cm-1": 906, "symmetry": "B3u (∥ a)", "relative_intensity": 100, "raman_active": false, "kinetic_energy": "O 61%, P 39%", "motion": "stretches P–O antisymmetrically"}, {"frequency_cm-1": 909, "symmetry": "Au", "relative_intensity": null, "raman_active": false, "kinetic_energy": "O 61%, P 39%", "motion": "stretches P–O antisymmetrically"}, {"frequency_cm-1": 966, "symmetry": "B1g", "relative_intensity": null, "raman_active": true, "kinetic_energy": "O 67%, P 33%", "motion": "stretches P–O antisymmetrically"}, {"frequency_cm-1": 969, "symmetry": "B2g", "relative_intensity": null, "raman_active": true, "kinetic_energy": "O 66%, P 34%", "motion": "stretches P–O antisymmetrically"}, {"frequency_cm-1": 1003, "symmetry": "B1u (∥ c)", "relative_intensity": 5, "raman_active": false, "kinetic_energy": "O 85%", "motion": "stretches P–O"}, {"frequency_cm-1": 1014, "symmetry": "B2u (∥ b)", "relative_intensity": 20, "raman_active": false, "kinetic_energy": "O 81%, P 19%", "motion": "stretches P–O"}, {"frequency_cm-1": 1041, "symmetry": "B3g", "relative_intensity": null, "raman_active": true, "kinetic_energy": "O 92%", "motion": "stretches P–O"}, {"frequency_cm-1": 1048, "symmetry": "Ag", "relative_intensity": null, "raman_active": true, "kinetic_energy": "O 87%", "motion": "stretches P–O"}, {"frequency_cm-1": 1111, "symmetry": "Ag", "relative_intensity": null, "raman_active": true, "kinetic_energy": "O 76%, P 24%", "motion": "stretches P–O"}, {"frequency_cm-1": 1111, "symmetry": "B1u (∥ c)", "relative_intensity": 30, "raman_active": false, "kinetic_energy": "O 77%, P 22%", "motion": "stretches P–O"}, {"frequency_cm-1": 1112, "symmetry": "B3g", "relative_intensity": null, "raman_active": true, "kinetic_energy": "O 70%, P 29%", "motion": "stretches P–O antisymmetrically"}, {"frequency_cm-1": 1123, "symmetry": "B2u (∥ b)", "relative_intensity": 82, "raman_active": false, "kinetic_energy": "O 62%, P 38%", "motion": "stretches P–O antisymmetrically"}, {"frequency_cm-1": 1133, "symmetry": "Ag", "relative_intensity": null, "raman_active": true, "kinetic_energy": "O 61%, P 39%", "motion": "stretches P–O antisymmetrically"}, {"frequency_cm-1": 1135, "symmetry": "B2u (∥ b)", "relative_intensity": 7, "raman_active": false, "kinetic_energy": "O 78%, P 22%", "motion": "stretches P–O"}, {"frequency_cm-1": 1181, "symmetry": "B1u (∥ c)", "relative_intensity": 90, "raman_active": false, "kinetic_energy": "O 65%, P 34%", "motion": "stretches P–O antisymmetrically"}, {"frequency_cm-1": 1301, "symmetry": "B3g", "relative_intensity": null, "raman_active": true, "kinetic_energy": "O 63%, P 36%", "motion": "stretches P–O antisymmetrically"}]}, "ground_state": {"method": "r²SCAN", "program": "dft", "energy_above_hull_meV_per_atom": 5, "magnetic_order": "none"}, "notes_on_the_results": {"notes": ["The second strongest line, at 1181 cm⁻¹, is 90% as strong as the strongest, so a small error could make them change places.", "The Born charges, as means over directions and each element's atoms, are 5.43 for Hf, 4.14 for P and −2.13 for O. A line's dipole needn't follow from the mean Born charges, since their principal values run from −5.52 to −0.99 for O.", "The remaining notes are on the crystal's structure and ground state.", "The crystal lies 5 meV per atom above another structure of this formula, one from the Materials Project in space group C2/m."]}, "run_times": {"this_property": ["r²SCAN DFPT Γ-point phonons, permittivity and Born charges with their ground state (26 atoms, 30 k-points, further k-points of its own for the field's response): 81 s on 16 vCPUs (AMD EPYC)."]}}